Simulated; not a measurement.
{"material": "amorphous Si₆₁Al₃₀Ge₉ oxide", "nominal_atomic_percent": {"Al": 10.53, "Ge": 3.16, "O": 64.91, "Si": 21.4}, "how_its_cells_were_made": "The learned potential PET-MAD-S 1.6 cooled 6 melts of about 99 atoms (starting temperature 3900 to 4300 K) at 85 to 95 K/ps, with its pressure corrected to DFT's, to 45% of their starting temperature, and then to 300 K in a few ps. VASP, in r²SCAN+rVV10 without spin, then relaxed each glass's atoms and volume at 0 K. Springs kept the hot anions from pairing. So fast a quench leaves more disorder than a real glass has, and the composition may really crystallise or unmix.", "cell": "Number 2 of 6. One cell's values scatter about the glass's.", "atoms_in_the_cell": {"Al": 10, "Ge": 3, "O": 63, "Si": 21}, "structure": {"method": "A learned potential's quench, last relaxed in r²SCAN+rVV10 by our DFT code.", "cubic_cell_side_angstrom": 11.194, "positions_angstrom": {"Al": [[10.63, 0.57, 5.4], [6.55, 10.99, 2.27], [3.43, 7.64, 5.88], [5.49, 5.91, 6.33], [9.86, 7.24, 10.24], [10.04, 8.65, 1.46], [2.55, 4.82, 7.2], [7.53, 4.44, 7.4], [2.67, 4.29, 0.33], [2.2, 1.15, 4.21]], "Ge": [[5.6, 10.2, 10.64], [0.64, 4.16, 4.26], [4.8, 8.39, 1.73]], "O": [[0.28, 1.0, 10.41], [5.67, 2.01, 5.88], [4.71, 10.58, 9.22], [3.67, 6.11, 6.78], [10.59, 0.1, 3.61], [1.46, 2.72, 3.98], [7.17, 9.78, 10.04], [9.34, 8.8, 11.03], [1.78, 7.44, 1.94], [0.32, 7.43, 9.64], [4.26, 4.92, 11.09], [5.76, 4.25, 7.29], [3.42, 3.4, 6.77], [8.97, 8.54, 2.78], [10.34, 3.92, 8.01], [6.38, 9.07, 2.38], [9.55, 8.05, 6.95], [1.22, 0.16, 5.48], [4.64, 6.72, 1.95], [5.87, 4.55, 2.14], [2.86, 1.1, 9.92], [3.14, 4.47, 2.01], [7.83, 4.13, 3.62], [2.66, 7.14, 4.42], [5.22, 7.78, 5.92], [2.78, 0.13, 7.57], [8.04, 4.32, 9.03], [5.62, 10.49, 5.97], [5.67, 5.27, 4.75], [9.48, 9.97, 8.71], [9.66, 2.84, 10.45], [9.09, 1.92, 4.09], [7.32, 8.79, 4.79], [3.61, 9.09, 2.8], [1.83, 0.37, 2.7], [1.75, 5.26, 8.72], [7.33, 6.21, 6.97], [8.51, 7.16, 9.15], [1.12, 9.21, 3.71], [1.06, 4.31, 6.22], [8.23, 3.49, 6.17], [10.37, 5.34, 10.07], [0.61, 5.25, 2.85], [1.39, 5.64, 0.17], [10.14, 1.69, 1.54], [0.52, 9.75, 7.4], [7.08, 8.75, 7.4], [10.77, 2.09, 6.18], [3.7, 0.76, 4.86], [6.03, 0.54, 3.69], [10.55, 6.97, 1.06], [2.75, 9.13, 6.25], [4.8, 1.83, 8.3], [1.62, 3.18, 10.79], [7.2, 6.65, 3.13], [5.71, 0.08, 0.79], [4.8, 8.75, 0.04], [8.26, 0.04, 2.28], [1.2, 2.4, 8.29], [11.17, 9.94, 1.47], [9.62, 10.61, 6.15], [9.01, 0.28, 10.8], [10.17, 4.31, 4.6]], "Si": [[1.85, 10.36, 6.67], [2.31, 8.19, 3.28], [9.41, 0.98, 2.79], [0.68, 10.49, 2.79], [10.1, 9.58, 7.27], [3.81, 0.62, 8.71], [10.09, 1.44, 11.11], [6.29, 9.04, 6.02], [6.6, 5.15, 3.46], [8.14, 7.53, 7.64], [9.55, 4.05, 9.41], [5.26, 0.65, 5.07], [8.8, 3.44, 4.69], [8.73, 10.05, 10.12], [4.53, 5.16, 1.48], [4.89, 2.85, 7.03], [1.49, 1.92, 9.84], [0.25, 3.11, 7.17], [0.78, 5.91, 9.8], [7.53, 8.2, 3.31], [0.75, 6.27, 1.61]]}}, "density": {"method": "The volume that VASP's r²SCAN+rVV10 gave after the learned potential's quench.", "known_error": "It was 4% from the measured density (root mean square) in 45 oxide glasses and dense films.", "g_per_cm3": 2.47}, "thermal_conductivity": {"method": "Calculated by the harmonic theory of Allen and Feldman, in r²SCAN+rVV10 without spin, by our plane-wave PAW DFT code. That relaxed the cell's atoms again at its volume, to 0.003 eV/Å, and found its force constants by perturbation theory, at 500 eV and Γ. They were interpolated to 4×4×4 wavevectors, with the long-ranged forces of the Born charges. A mode's diffusivity sums its couplings to the others by the heat flux, and we gave that sum's delta function a Gaussian's standard deviation of 1.5 meV, which is four spacings of the lower half of the modes. The modes have Bose–Einstein statistics, and the structure is frozen at every temperature. Anharmonicity, the long free paths of sound waves, any electrons' heat and a film's interfaces are left out.", "known_error": "It usually reads low, and it failed its check on films. For about 55 bulk oxide glasses at room temperature, it gave a median 0.8 of the measured value, and 0.65 to 1.1 for eight in ten. About a quarter of those were measured as diffusivities, which we multiplied by our own heat capacities. For 19 oxide and nitride films the median was 0.8 too, but that range was 0.5 to 1.6, and it predicted the changes between one laboratory's films no better than assuming none. In–Zn and In–Ga–Zn oxides read 0.45 to 0.75, and no oxide of Hf or Zr could be checked. Other temperatures are nearly unchecked, and the cold values can be much lower still, as Si₃N₄'s was at 100 K.", "at_300_k_w_per_m_k": 0.924, "along_x_y_and_z_at_300_k_w_per_m_k": [0.968, 0.918, 0.888], "by_temperature_w_per_m_k": {"100 K": 0.459, "150 K": 0.642, "200 K": 0.767, "250 K": 0.857, "300 K": 0.924, "400 K": 1.02, "500 K": 1.07, "600 K": 1.11}}, "dielectric_response": {"method": "Perturbation theory in r²SCAN+rVV10 by our DFT code, on a shifted 2×2×2 mesh, with the ions' part from the harmonic modes at Γ. One soft mode can dominate that part in a cell.", "known_error": "These weren't themselves checked against measurements. In 356 oxide cells both constants were a median 2% above those of a method in VASP, whose static constant erred by about 25% against measured oxides. That one was 1.6 to 1.8 times too high for five of nine films with much La or Zr, and only 0.4 to 0.6 of the four highest measured constants, those of Nb₂O₅, SrTa₂O₆, LaLuO₃ and a bismuth borate.", "electronic_dielectric_constant": 2.28, "static_dielectric_constant": 4.82, "mean_born_charges_e": {"Al": 2.67, "Ge": 3.22, "O": -1.65, "Si": 3.2}}, "run_times": ["r²SCAN+rVV10 relaxation, perturbation theory with a field and Allen–Feldman sums in our DFT code (97 atoms): 450 s on 16 vCPUs (AMD EPYC)."]}